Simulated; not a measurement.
{"formula": "TlHg3Cl7", "space_group": "C2/m", "property": "relaxed structure and formation energy", "method": {"name": "r²SCAN+rVV10", "program": "our DFT code", "known_error": "On layered crystals in our tests, it missed measured formation enthalpies by 0.08 eV per atom and volumes by 1.9% on average. Its competing phases and elements may have used any of our builds. Put on one zero, their energies agreed within 0.13 meV per atom in nine of ten, but about one magnetic run in fifty ended in another state."}, "notes": ["The values with spin–orbit coupling rest on a further run, with no atom moved. All the others leave it out. In our tests on six compounds, our DFT code and VASP differed by 0.01 eV per atom on average in the coupling's effect on the formation energy.", "The hull is built from a list of measured and predicted phases of these elements, in the same method. Most of those were relaxed by a learned potential and then loosely by DFT, which in a few left the potential's cell as it was.", "Without spin–orbit coupling, which lowers free atoms of Tl, Pb, Bi and Po, the cohesive energy is too high.", "A label such as Hg1 counts that element's sites, in the structure's order.", "The formation energy is relative to hcp Tl, solid Hg and Cl₂ molecules.", "Our list of phases has no other structure of this formula, so none was compared.", "Without spin–orbit coupling, the gap in r²SCAN+rVV10 of a halide of Tl or Pb is typically about 10% too narrow."], "structure": {"cell": {"a": 8.617, "b": 10.854, "c": 6.304, "beta": 97.46}, "sites": [["Tl", "2a", 0, 0, 0], ["Hg", "2b", 0, 0.5, 0], ["Hg", "4h", 0, 0.2612, 0.5], ["Cl", "2c", 0, 0, 0.5], ["Cl", "4i", 0.3451, 0, 0.2788], ["Cl", "8j", 0.1608, 0.2808, 0.2232]], "relaxed_in": "r²SCAN+rVV10", "before_relaxation": {"source": "a calculated one from the Alexandria database", "space_group": "C2/m", "cell": {"a": 9.607, "b": 11.326, "c": 6.525, "beta": 98.72}, "sites": [["Tl", "2a", 0, 0, 0], ["Hg", "2b", 0, 0.5, 0], ["Hg", "4h", 0, 0.2555, 0.5], ["Cl", "2c", 0, 0, 0.5], ["Cl", "4i", 0.3416, 0, 0.2406], ["Cl", "8j", 0.1382, 0.2736, 0.2327]]}}, "values": {"formation_energy_eV_per_atom": -0.905, "energy_above_hull_meV_per_atom": 22, "cohesive_energy_eV_per_atom": 2.16, "band_gap_eV": 2.46, "gap_is_direct": false, "least_direct_gap_eV": 2.97, "density_g_per_cm3": 5.99, "volume_Å3_per_atom": 26.58, "magnetic_order": "none", "formation_energy_with_spin_orbit_eV_per_atom": -0.883, "band_gap_with_spin_orbit_eV": 2.47, "least_direct_gap_with_spin_orbit_eV": 2.96, "dimensions_of_bonding": 2, "is_polar": false, "nearest_neighbours_Å": {"Hg–Cl": 2.34, "Tl–Cl": 3.15}, "neighbours": {"Tl": "8 Cl (2 at 3.15, 2 at 3.25 and 4 at 3.56 Å) [4 more Cl at 4.15 Å]", "Hg1": "6 Cl (2 at 2.34 and 4 at 3.01 Å, the nearest two 180° apart)", "Hg2": "7 Cl (2 at 2.37 and 5 at 2.84 to 3.24 Å, the nearest two 170° apart)", "Cl1": "2 Hg at 2.84 Å (180° apart) and 2 Tl at 3.15 Å", "Cl2": "3 Hg (1 at 2.34 and 2 at 3.16 Å) and 1 Tl at 3.25 Å", "Cl3": "3 Hg (1 at 2.37, 1 at 3.01 and 1 at 3.24 Å) and 1 Tl at 3.56 Å"}, "lowest_mixture_of_other_formulas": [{"formula": "TlHg5Cl11", "space_group": "C2/m", "share_of_atoms": 0.773, "formation_energy_eV_per_atom": -0.899, "structure_is_from": "the Materials Project"}, {"formula": "TlHgCl3", "space_group": "Pnma", "share_of_atoms": 0.227, "formation_energy_eV_per_atom": -1.022, "structure_is_from": "the Materials Project"}], "energy_above_that_mixture_meV_per_atom": 22}, "notes_on_the_results": {"notes": ["DFT reaches this structure both by itself and after a learned potential has taken the relaxation's first steps. No distortion of lower symmetry was looked for, except any that an order of spins or orbitals brings, so the crystal may be unstable against one.", "Through its 8 Cl, Tl shares edges with 10 Hg, and corners with 2 Tl and 2 Hg. Through its 6 Cl, Hg1 shares edges with 2 Tl and 4 Hg, and corners with 2 Tl and 4 Hg (Hg–Cl–Hg 134°). Through its 7 Cl, Hg2 shares edges with 4 Tl and 5 Hg, and corners with 3 Hg.", "The strongest bonds, judged by their lengths, form layers, and the shortest contact between those is Hg–Cl at 3.01 Å. The longer bonds between the layers would make it count as three-dimensional if all were about 0.1 Å shorter, so calling it layered says little about how firmly the layers hold.", "No moments survive from a start with parallel spins.", "The band gap is indirect, from the zone-boundary point k = (0, 0, 0.5) to Γ. The least direct gap lies at Γ. Here k is in the reciprocal axes of the conventional cell."]}, "run_times": {"relaxation_and_ground_state": ["The learned potential PET-MAD, first guess at the structure, which DFT may not use (11 atoms): 14 s on 4 vCPUs (AMD EPYC).", "Our DFT code, r²SCAN+rVV10 single point, 3 runs (11 atoms): from 4 s (24 k-points) to 25 s (36 k-points, spin-polarised) on 4 vCPUs, summing to 52 s.", "Our DFT code, r²SCAN+rVV10 relaxation, 3 runs (11 atoms): from 8 s (24 k-points, 6 steps) to 12 s (144 k-points, 2 steps) on 16 vCPUs, summing to 30 s.", "Our DFT code, r²SCAN+rVV10 relaxation (11 atoms, 24 k-points, 4 steps): 15 s on 4 vCPUs (Intel Xeon).", "Our DFT code, r²SCAN+rVV10 single point with band energies (11 atoms, 36 k-points, bands at 92 k-points): 8 s on 16 vCPUs (AMD EPYC).", "Our DFT code, r²SCAN+rVV10 single point with band energies (11 atoms, 36 k-points, bands at 10 k-points): 13 s on 4 vCPUs (Intel Xeon).", "Our DFT code, r²SCAN+rVV10+SOC single point with band energies (11 atoms, 24 k-points, bands at 12 k-points): 6 s on 16 vCPUs (AMD EPYC).", "Together these used 18 vCPU-minutes."]}}